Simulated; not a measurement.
{"formula": "Lu3Y13O24", "space_group": "C2", "property": "electronic permittivity and Born charges", "method": {"name": "HSE06 perturbation theory, with the ions held, on the structure from r²SCAN", "program": "dft", "known_error": "In our tests of HSE06 on 19 crystals without moments, the electronic permittivity was typically 2% from the measured one, and at worst 35% too low."}, "notes": ["The indices and the reflectance, at normal incidence, hold well below the gap and above the vibrations, and the polarisability is by Clausius and Mossotti's relation. A single permittivity is a mean over directions, and the single index and the reflectance follow from the mean electronic permittivity. The principal indices are listed lowest first, and the birefringence is their spread.", "Tensors have x along a and y in the plane of a and b, and a Born tensor is that of the atom at its site's listed position, with a row for each direction of the field. An element's sites are numbered in the structure's order.", "The structure's stability wasn't tested in HSE06.", "The remaining notes are on the crystal's structure and ground state.", "The gap in r²SCAN is typically 20 to 30% too narrow, by our tests."], "structure": {"cell": {"a": 14.93, "b": 10.558, "c": 10.562, "beta": 134.95}, "sites": [["Lu", "2a", 0, 0, 0], ["Lu", "4c", 0.2496, 0.0335, 0.5321], ["Y", "2a", 0, 0.502, 0], ["Y", "2b", 0, 0.0647, 0.5], ["Y", "2b", 0, 0.5656, 0.5], ["Y", "4c", 0.0315, 0.2825, 0.7822], ["Y", "4c", 0.033, 0.7838, 0.2826], ["Y", "4c", 0.2493, 0.0328, 0.0323], ["Y", "4c", 0.2483, 0.2821, 0.2506], ["Y", "4c", 0.2503, 0.784, 0.2519], ["O", "4c", 0.1067, 0.1515, 0.0104], ["O", "4c", 0.1088, 0.4128, 0.7073], ["O", "4c", 0.1105, 0.6533, 0.2095], ["O", "4c", 0.1107, 0.9132, 0.5118], ["O", "4c", 0.1187, 0.8817, 0.9805], ["O", "4c", 0.1209, 0.6857, 0.7612], ["O", "4c", 0.1217, 0.1824, 0.4787], ["O", "4c", 0.1215, 0.3848, 0.2653], ["O", "4c", 0.1516, 0.1425, 0.7814], ["O", "4c", 0.151, 0.9285, 0.2814], ["O", "4c", 0.1516, 0.4231, 0.0222], ["O", "4c", 0.1528, 0.6403, 0.5207]], "relaxed_in": "r²SCAN", "starting_structure": "a guess, made by putting other elements into another crystal's structure, and relaxing or resizing it with learned potentials"}, "values": {"electronic_permittivity": 3.56, "refractive_index": 1.89, "principal_refractive_indices": [1.887, 1.888, 1.889], "birefringence": 0.002, "reflectance_below_the_gap": 0.094, "electronic_polarisability_Å3_per_formula_unit": 64.8, "electronic_permittivity_tensor": [[3.56, 0, 0], [0, 3.57, 0], [0, 0, 3.56]], "born_charges_e": [{"site": "Lu1", "mean": 3.5, "tensor": [[3.94, 0, 0.13], [0, 3.34, 0], [0.19, 0, 3.24]]}, {"site": "Lu2", "mean": 3.5, "tensor": [[3.38, 0.24, 0.04], [0.27, 3.73, 0.26], [0.04, 0.22, 3.39]]}, {"site": "Y1", "mean": 3.6, "tensor": [[3.3, 0, 0.19], [0, 3.46, 0], [0.14, 0, 4.06]]}, {"site": "Y2", "mean": 3.6, "tensor": [[4.06, 0, 0.13], [0, 3.44, 0], [0.18, 0, 3.31]]}, {"site": "Y3", "mean": 3.6, "tensor": [[3.34, 0, 0.18], [0, 3.46, 0], [0.13, 0, 4.01]]}, {"site": "Y4", "mean": 3.6, "tensor": [[3.64, -0.26, -0.16], [-0.22, 3.54, 0.23], [-0.16, 0.26, 3.63]]}, {"site": "Y5", "mean": 3.6, "tensor": [[3.63, 0.26, -0.18], [0.23, 3.53, -0.24], [-0.18, -0.26, 3.65]]}, {"site": "Y6", "mean": 3.6, "tensor": [[3.51, -0.22, 0.02], [-0.26, 3.8, -0.27], [0.02, -0.24, 3.49]]}, {"site": "Y7", "mean": 3.72, "tensor": [[3.29, -0.59, -0.04], [-0.59, 3.75, 0.04], [0.01, -0.02, 4.14]]}, {"site": "Y8", "mean": 3.73, "tensor": [[4.15, -0.02, 0.02], [0.05, 3.75, -0.62], [-0.02, -0.61, 3.3]]}, {"site": "O1", "mean": -2.4, "tensor": [[-2.34, -0.35, 0.04], [-0.24, -2.64, 0.01], [0.01, -0.03, -2.22]]}, {"site": "O2", "mean": -2.42, "tensor": [[-2.27, 0.02, 0], [-0.01, -2.66, 0.24], [0.03, 0.33, -2.34]]}, {"site": "O3", "mean": -2.42, "tensor": [[-2.25, -0.04, 0.01], [0, -2.66, -0.24], [0.03, -0.33, -2.34]]}, {"site": "O4", "mean": -2.42, "tensor": [[-2.34, 0.33, 0.03], [0.24, -2.65, 0], [0.01, 0.04, -2.25]]}, {"site": "O5", "mean": -2.42, "tensor": [[-2.27, -0.07, -0.14], [-0.11, -2.31, -0.16], [-0.23, -0.16, -2.67]]}, {"site": "O6", "mean": -2.42, "tensor": [[-2.68, 0.17, -0.23], [0.16, -2.32, 0.13], [-0.14, 0.09, -2.26]]}, {"site": "O7", "mean": -2.41, "tensor": [[-2.25, 0.11, -0.16], [0.17, -2.33, 0.17], [-0.25, 0.17, -2.63]]}, {"site": "O8", "mean": -2.41, "tensor": [[-2.62, -0.18, -0.25], [-0.18, -2.34, -0.18], [-0.16, -0.12, -2.25]]}, {"site": "O9", "mean": -2.42, "tensor": [[-2.29, -0.1, 0.16], [-0.14, -2.28, 0.21], [0.19, 0.13, -2.69]]}, {"site": "O10", "mean": -2.38, "tensor": [[-2.23, 0.08, 0.14], [0.12, -2.23, -0.23], [0.19, -0.13, -2.69]]}, {"site": "O11", "mean": -2.42, "tensor": [[-2.68, -0.13, 0.19], [-0.21, -2.28, 0.14], [0.15, 0.1, -2.29]]}, {"site": "O12", "mean": -2.4, "tensor": [[-2.68, 0.15, 0.2], [0.24, -2.26, -0.14], [0.14, -0.08, -2.26]]}]}, "ground_state": {"method": "r²SCAN", "program": "dft", "energy_above_hull_meV_per_atom": 2, "magnetic_order": "none"}, "run_times": {"this_property": ["HSE06 single point (40 atoms, 4 k-points): 33 s on 16 vCPUs (AMD EPYC).", "HSE06 DFPT permittivity and Born charges with their ground state (40 atoms, 4 k-points, further k-points of its own for the field's response): 2.2 min on 16 vCPUs (AMD EPYC).", "Together these used 45 vCPU-minutes."]}}